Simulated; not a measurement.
{"formula": "NaSeO2Br", "space_group": "P2_1/m", "property": "refractive index and optical absorption", "method": {"name": "r²SCAN by independent particles, moved to HSE06's gap, without excitons, local fields, phonons or spin–orbit coupling", "program": "dft", "known_error": "In our tests on 54 crystals with direct gaps over 1.2 eV, it missed the refractive index measured below the gap by 3% on average, while Abbe numbers were about a quarter too high, and absorption near the edge was often only half the measured."}, "notes": ["The onsets share the error of HSE06's gap. In our tests on 150 semiconductors to which it gave 1 to 4 eV, HSE06 missed the measured gap by 0.3 eV on average, and was up to about 1 eV too narrow in ionic ones.", "Coordinates of k are in the reciprocal axes of the conventional cell.", "The remaining notes are on the crystal's structure and ground state.", "The gap in r²SCAN is typically 20 to 30% too narrow, by our tests."], "caution": "Some of these results are doubtful; see the notes after them.", "values": {"refractive_index_at_long_wavelengths": 2.05, "electronic_permittivity": 4.2, "refractive_index_at_589_nm": 2.15, "refractive_index_at_589_nm_by_polarisation": {"at 46° from a": 1.89, "at 33° from c": 2.18, "along b": 2.36}, "birefringence_at_long_wavelengths": 0.358, "birefringence_at_589_nm": 0.462, "abbe_number": 12, "onset_of_direct_absorption_at_1_per_μm_eV": 3.1, "onset_above_band_gap_eV": 0.45, "onset_of_direct_absorption_at_10_per_μm_eV": 3.26, "direct_absorption_at_589_nm_per_μm": 0, "efficiency_of_an_ideal_solar_cell_0.5_μm_thick_by_direct_absorption_percent": 2.9}, "structure": {"cell": {"a": 6.345, "b": 4.009, "c": 7.371, "beta": 103.49}, "sites": [["Na", "2e", 0.2154, 0.25, 0.457], ["Se", "2e", 0.1266, 0.25, 0.8972], ["Br", "2e", 0.5621, 0.25, 0.2683], ["O", "2e", 0.9317, 0.25, 0.0471], ["O", "2e", 0.9717, 0.25, 0.6863]], "relaxed_in": "r²SCAN", "starting_structure": "a calculated one from the Alexandria database"}, "ground_state": {"method": "r²SCAN", "program": "dft", "energy_above_hull_meV_per_atom": 53, "magnetic_order": "none"}, "notes_on_the_results": {"notes": ["Every transition is moved up by 0.74 eV, which makes the least direct gap 3.10 eV, as in HSE06. The band gap in HSE06 is 2.65 eV, and without phonons nothing is absorbed between the two.", "The transition across r²SCAN's least direct gap, at a point near k = (0.12, 0.35, 0.41), is weak: its Kane energy 2|p|²/m is 0.51 eV, as a mean over polarisations. The first transition at that point whose mean Kane energy is 1 eV or more lies 1.55 eV higher.", "Some polarisation reaches 1 per μm at 3.10 eV, and at 3.81 eV all of them do, a spread of 0.71 eV. The first polarisation lies along b and the last at 38° from c, 90° apart.", "Up to 10 eV, the mean ε₂, smoothed by 0.1 eV, has peaks of 1.9 at 3.4 eV, 5.5 at 5.1 eV, 4.8 at 5.9 eV and 3.9 at 6.9 eV.", "Sunlight (AM1.5G) offers 4.5 mA/cm² above the band gap of 2.65 eV, of which a film 500 nm thick on a mirror, with no reflection at its front, absorbs 1.3 by direct transitions. With only the radiative loss of a perfect absorber with that gap, a film's efficiency would be 2.9%. With so indirect a gap a real film also absorbs with a phonon's help, as silicon does, and could be far more efficient.", "Spin–orbit coupling, which is left out, narrows the band gap by 0.07 eV, and may move the onsets by as much."]}, "run_times": {"this_property": ["HSE06 single point with band energies (10 atoms, 48 k-points, bands at 6 k-points): 18 s on 16 vCPUs (Intel Xeon).", "r²SCAN single point with independent-particle optics (10 atoms, 96 k-points, 48-point k-mesh for the optics, 81 bands, k·p interpolation between the k-points): 48 s on 4 vCPUs (Intel Xeon).", "r²SCAN single point with independent-particle optics (10 atoms, 96 k-points, 1 k-point for the optics, 17 empty bands): 20 s on 4 vCPUs (Intel Xeon).", "Together these used 9.3 vCPU-minutes."]}}